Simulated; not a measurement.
{"formula": "CdSe", "space_group": "P6_3mc", "property": "point defect", "of": {"defect": "O on Se's site"}, "method": {"name": "r²SCAN+rVV10 supercell at one k-point, searched from several starting structures in PBEsol, relaxed in VASP, given its energies by single points in our DFT code, corrected for its size, and set against HSE06's band edges, with VASP's changes of energy in a larger supercell of 96 atoms", "program": "VASP 6.6.1 for the supercells' structures, with our DFT code for their energies, our DFT code for the band edges and the permittivity, and pydefect 0.10.1 for the correction", "known_error": "This sort of defect wasn't checked systematically, but donors' levels deeper than 0.1 eV were 0.4 eV from measured ones on average, and anion vacancies' 0.6 eV; formation energies were 0.5 eV off for Schottky and Frenkel pairs, nearly all in halides, and a like calculation of neutral oxygen vacancies was 0.8 eV off; those tests had no larger supercell. All those tests but the oxygen vacancies' had VASP's energies for the supercells, and not our DFT code's. The cells weren't relaxed again in our DFT code, which would usually change the energies only slightly."}, "notes": ["Charges from +2 to −2 were calculated, in a supercell of 48 atoms whose images lie 11.1 Å apart. There, at one mean-value k-point, away from Γ, VASP relaxed 19 defect structures with PBEsol, and then, with r²SCAN+rVV10, the best at each charge that the defect held. A relaxation stops, often at its first step in the second functional, once it is predicted to gain under 4 meV more in the first or 8 meV in the second, and that gain is counted. One that runs out of steps may have up to 50 meV left. The size correction (after Kumagai and Oba) uses a static permittivity of 9.4 to 9.9 by axis.", "O₂ is taken as no richer than at 1000 K and 1 bar, and all else is at 0 K.", "An electron that might trap itself beside it wasn't sought. Only the nearest neighbours are listed, so longer bonds may be left out."], "caution": "Some of these results are doubtful; see the notes after them.", "values": {"host_band_gap_eV": 1.58, "stable_charges": [0], "transition_levels": [], "formation_energy_with_fermi_level_at_valence_band_top_eV": {"0": 0.79}, "formation_energy_with_fermi_level_in_mid_gap_eV": 0.79, "growth_for_these_energies": {"favours_the_defect": "most", "chemical_potentials_from_elements_at_0_K_eV": {"O": -2.63, "Se": -1.45}, "in_equilibrium_with": ["solid CdO from the Materials Project"]}}, "structure": {"cell": {"a": 4.317, "c": 7.042}, "sites": [["Cd", "2b", "1/3", "2/3", 0], ["Se", "2b", "1/3", "2/3", 0.3757]], "relaxed_in": "r²SCAN+rVV10", "starting_structure": "a measured one from the Crystallography Open Database"}, "ground_state": {"method": "r²SCAN+rVV10", "program": "our DFT code", "energy_above_hull_meV_per_atom": 0, "magnetic_order": "none"}, "notes_on_the_results": {"notes": ["Aligned by the mean electrostatic potential, HSE06's valence-band top lies 0.27 eV below r²SCAN+rVV10's, and its conduction-band bottom 0.24 eV above r²SCAN+rVV10's, whose gap is 1.08 eV with the supercell's settings. Unless it is said below, a deep level stays put while those edges move, so its depth changes by that edge's shift.", "The formation energies and levels are from single points in our DFT code with r²SCAN+rVV10, at the same k-point, on the structures that VASP relaxed: the perfect cell's and the defect's at charges of +2, +1 and 0. The elements' energies are our DFT code's too, as the chemical potentials are. The structures, the spins, the orbitals that decide which states count and the changes in the larger supercell are VASP's. So are r²SCAN's own gap and band edges above.", "With r²SCAN+rVV10, VASP also relaxed the states that are stable or nearly so in a larger supercell, of 96 atoms whose images lie 14.1 Å apart, and corrected them likewise. That changed their energies by −0.05 eV at 0. The results include those changes, while the structures and any other state's energy are the first cell's. Counting from the valence-band top, the first cell alone gave no level in the gap.", "The defect is neutral at every Fermi level, with no level in the gap.", "At a charge of 0, it has 4 Cd at 2.27 Å, where Se had 4 Cd at 2.64 Å.", "With the Fermi level at the valence-band top, the formation energy is 2.03 eV at a charge of +2 and 3.27 eV at +1. By these runs those charges are never stable, and in a larger cell the defect may not keep them.", "The remaining notes are on the crystal's structure and ground state.", "At its size, the gap in r²SCAN+rVV10 is typically 20 to 40% too narrow, by our tests, and can be under half the real one."]}, "run_times": {"this_property": ["Our DFT code, r²SCAN single point, 2 runs (4 atoms): 6 s (108 k-points) and 7 s (486 k-points) on 4 vCPUs (AMD EPYC).", "Our DFT code, r²SCAN single point with band energies, 3 runs (4 atoms): from 5 s (108 k-points, bands at 3 k-points) to 8 s (108 k-points, bands at 64 k-points) on 4 vCPUs (AMD EPYC), summing to 20 s.", "Our DFT code, HSE06 single point (4 atoms, 196 k-points): 13 s on 16 vCPUs (AMD EPYC).", "Our DFT code, r²SCAN DFPT Γ-point phonons, permittivity and Born charges with their ground state (4 atoms, 245 k-points, 700-point k-mesh for the density and further k-points of its own for the field's response): 83 s on 4 vCPUs (AMD EPYC).", "pydefect, finite-size charge corrections, 21 runs: 2 to 3 s each on 4 vCPUs (AMD EPYC), summing to 59 s.", "Our DFT code, r²SCAN+rVV10 single point, 4 runs (48 atoms, 1 k-point): from 34 s (charged cell) to 75 s (spin-polarised, charged cell) on 4 vCPUs (Intel Xeon), summing to 3.2 min.", "Our DFT code, r²SCAN+rVV10 single point with band energies (4 atoms, 196 k-points, bands at 4 k-points): 7 s on 4 vCPUs (Intel Xeon).", "Its runs, timed or not, include those on the perfect crystal, and any on an element, but not those behind its hull of competing phases."]}}